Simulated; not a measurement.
{"material": "amorphous Nd₀.₇Al₀.₃O₁.₅ on GaN", "family": "amorphous insulators on GaN and silicon carbide", "design": {"channel": "GaN", "host": "Nd", "guest": "Al", "share": 0.3, "nitrogen": 0}, "what": "one periodic stack of amorphous Nd₀.₇Al₀.₃O₁.₅ and GaN(0001), with two interfaces", "formula": "Al12Ga120Nd28H18N120O69", "method": "Quenched from the melt with the learned potential PET-MAD, and partly relaxed in r²SCAN (our DFT code) with the channel's inner planes held. The barriers use this stack's line-up, HSE06 edges for the channel, and dielectric-dependent PBE0 edges for the vibrating glass. The channel is two mirrored halves, whose backs are capped with hydrogen and face each other across a gap.", "check_against_measurements": {"summary": "Barriers for holes were compared with 18 photoemission values from three groups, mostly of simple oxides on GaN. A change of insulator within one group's values was 0.63 eV off, against 1.03 eV for predicting no change, but among the metal oxides alone it was hardly better than predicting no change. Barriers for electrons failed the same check (1.6 eV off, no better than no change), and oxynitrides, the interface's own dipole and the other properties are unchecked.", "properties": {"barrier for holes": {"bar": "missed, with an error in a change of 0.63 eV, where 0.5 was allowed and predicting no change gives 1.03", "least_change_taken_as_resolved": "0.65 eV"}}, "failed": {"barrier for electrons": "an error in a change of 1.63 eV, against a bar of 0.50 and 1.60 for predicting no change"}}, "known_limit": "Against 12 measured cases on GaN and SiC, ten of this method's conduction edges were within about 0.8 eV, as often high as low. MgO's was about 3 eV too low, and that of an oxide of Al and Ti 1.5 eV too high. So a change in the barrier for electrons between insulators was no better than predicting none. Where our DFT code holds a lanthanide's 4f shell in the core, it uses pslibrary's PAW files with an added f projector. That projector was set by agreement with VASP, so a repeat in VASP isn't wholly independent.", "caveats": ["The learned potential treated Nd as La. DFT has Nd with its 4f shell in the core, so the edges leave out any 4f levels.", "By our own rule, a cell is partly crystallised if its cations' strongest Bragg peak is over half a perfect crystal's. Glassy ones have 0.15 to 0.4 of it, and some lie between.", "The hybrid's gaps of these glasses can miss those of real films by about 2 eV either way. Silica's is 9.9 eV against a measured 8.9 (Afanas'ev and Stesmans, 2000), and MgO's barriers on GaN are 2.3 eV for holes and 0.1 for electrons, against a measured 1.2 and 2.8 (Supardan and colleagues, 2019)."], "quench_ps": 13.8, "partly_crystallised": false, "strongest_bragg_peak_of_the_cations": 0.292, "barriers_ev": {"electrons": 2.269, "holes": 0.297}, "r2scan_gap_at_one_k_point_ev": 2.084, "largest_force_left_ev_angstrom": 0.807, "structure_from_learned_potential": {"lattice_angstrom": [[9.567, 5.524, 0.0], [-9.567, 5.524, 0.0], [0.0, 0.0, 46.836]], "sites_fractional": [["Ga", 0.9933, 0.4971, 0.5999], ["Ga", 0.1722, 0.8335, 0.5986], ["Ga", 0.9982, 0.0051, 0.6001], ["Ga", 0.1701, 0.3363, 0.604], ["Ga", 0.3326, 0.6662, 0.5902], ["Ga", 0.3241, 0.1587, 0.5993], ["Ga", 0.5041, 0.5074, 0.5964], ["Ga", 0.6663, 0.8314, 0.6011], ["Ga", 0.5013, 0.0028, 0.6015], ["Ga", 0.6589, 0.3358, 0.6003], ["Ga", 0.8381, 0.6719, 0.5989], ["Ga", 0.8319, 0.1699, 0.5909], ["N", 0.1624, 0.6614, 0.5844], ["N", 0.3379, 0.0003, 0.585], ["N", 0.1634, 0.1709, 0.5858], ["N", 0.332, 0.4989, 0.5846], ["N", 0.5016, 0.8356, 0.5865], ["N", 0.4925, 0.3321, 0.5856], ["N", 0.6722, 0.6732, 0.5842], ["N", 0.8274, 0.9994, 0.5854], ["N", 0.6651, 0.1717, 0.5852], ["N", 0.8285, 0.4992, 0.5858], ["N", 0.0054, 0.839, 0.5859], ["N", 0.0035, 0.3348, 0.5863], ["Ga", 0.1641, 0.6663, 0.5424], ["Ga", 0.334, 0.0004, 0.5437], ["Ga", 0.1663, 0.1675, 0.5444], ["Ga", 0.3326, 0.4971, 0.5426], ["Ga", 0.503, 0.8363, 0.5433], ["Ga", 0.4987, 0.3323, 0.5438], ["Ga", 0.668, 0.6679, 0.5432], ["Ga", 0.8331, 0.9979, 0.543], ["Ga", 0.6644, 0.1677, 0.543], ["Ga", 0.832, 0.4997, 0.544], ["Ga", 0.0007, 0.8343, 0.544], ["Ga", 0.0036, 0.3358, 0.5435], ["N", 0.0, 0.5, 0.5299], ["N", 0.1667, 0.8333, 0.5299], ["N", 0.0, 0.0, 0.5299], ["N", 0.1667, 0.3333, 0.5299], ["N", 0.3333, 0.6667, 0.5299], ["N", 0.3333, 0.1667, 0.5299], ["N", 0.5, 0.5, 0.5299], ["N", 0.6667, 0.8333, 0.5299], ["N", 0.5, 0.0, 0.5299], ["N", 0.6667, 0.3333, 0.5299], ["N", 0.8333, 0.6667, 0.5299], ["N", 0.8333, 0.1667, 0.5299], ["Ga", 0.0, 0.5, 0.4882], ["Ga", 0.1667, 0.8333, 0.4882], ["Ga", 0.0, 0.0, 0.4882], ["Ga", 0.1667, 0.3333, 0.4882], ["Ga", 0.3333, 0.6667, 0.4882], ["Ga", 0.3333, 0.1667, 0.4882], ["Ga", 0.5, 0.5, 0.4882], ["Ga", 0.6667, 0.8333, 0.4882], ["Ga", 0.5, 0.0, 0.4882], ["Ga", 0.6667, 0.3333, 0.4882], ["Ga", 0.8333, 0.6667, 0.4882], ["Ga", 0.8333, 0.1667, 0.4882], ["N", 0.1667, 0.6667, 0.4745], ["N", 0.3333, 1.0, 0.4745], ["N", 0.1667, 0.1667, 0.4745], ["N", 0.3333, 0.5, 0.4745], ["N", 0.5, 0.8333, 0.4745], ["N", 0.5, 0.3333, 0.4745], ["N", 0.6667, 0.6667, 0.4745], ["N", 0.8333, 1.0, 0.4745], ["N", 0.6667, 0.1667, 0.4745], ["N", 0.8333, 0.5, 0.4745], ["N", 0.0, 0.8333, 0.4745], ["N", 1.0, 0.3333, 0.4745], ["Ga", 0.1667, 0.6667, 0.4327], ["Ga", 0.3333, 1.0, 0.4327], ["Ga", 0.1667, 0.1667, 0.4327], ["Ga", 0.3333, 0.5, 0.4327], ["Ga", 0.5, 0.8333, 0.4327], ["Ga", 0.5, 0.3333, 0.4327], ["Ga", 0.6667, 0.6667, 0.4327], ["Ga", 0.8333, 1.0, 0.4327], ["Ga", 0.6667, 0.1667, 0.4327], ["Ga", 0.8333, 0.5, 0.4327], ["Ga", 0.0, 0.8333, 0.4327], ["Ga", 1.0, 0.3333, 0.4327], ["N", 0.0, 0.5, 0.419], ["N", 0.1667, 0.8333, 0.419], ["N", 0.0, 0.0, 0.419], ["N", 0.1667, 0.3333, 0.419], ["N", 0.3333, 0.6667, 0.419], ["N", 0.3333, 0.1667, 0.419], ["N", 0.5, 0.5, 0.419], ["N", 0.6667, 0.8333, 0.419], ["N", 0.5, 0.0, 0.419], ["N", 0.6667, 0.3333, 0.419], ["N", 0.8333, 0.6667, 0.419], ["N", 0.8333, 0.1667, 0.419], ["Ga", 0.0, 0.5, 0.3772], ["Ga", 0.1667, 0.8333, 0.3772], ["Ga", 0.0, 0.0, 0.3772], ["Ga", 0.1667, 0.3333, 0.3772], ["Ga", 0.3333, 0.6667, 0.3772], ["Ga", 0.3333, 0.1667, 0.3772], ["Ga", 0.5, 0.5, 0.3772], ["Ga", 0.6667, 0.8333, 0.3772], ["Ga", 0.5, 0.0, 0.3772], ["Ga", 0.6667, 0.3333, 0.3772], ["Ga", 0.8333, 0.6667, 0.3772], ["Ga", 0.8333, 0.1667, 0.3772], ["N", 0.1667, 0.6667, 0.3636], ["N", 0.3333, 1.0, 0.3636], ["N", 0.1667, 0.1667, 0.3636], ["N", 0.3333, 0.5, 0.3636], ["N", 0.5, 0.8333, 0.3636], ["N", 0.5, 0.3333, 0.3636], ["N", 0.6667, 0.6667, 0.3636], ["N", 0.8333, 1.0, 0.3636], ["N", 0.6667, 0.1667, 0.3636], ["N", 0.8333, 0.5, 0.3636], ["N", 0.0, 0.8333, 0.3636], ["N", 1.0, 0.3333, 0.3636], ["H", 0.3333, 1.0, 0.3418], ["H", 0.1667, 0.1667, 0.3418], ["H", 0.3333, 0.5, 0.3418], ["H", 0.5, 0.8333, 0.3418], ["H", 0.6667, 0.6667, 0.3418], ["H", 0.6667, 0.1667, 0.3418], ["H", 0.8333, 0.5, 0.3418], ["H", 0.0, 0.8333, 0.3418], ["H", 1.0, 0.3333, 0.3418], ["Ga", 0.9972, 0.4919, 0.9991], ["Ga", 0.175, 0.8316, 0.9962], ["Ga", 0.001, 0.9967, 0.0074], ["Ga", 0.1731, 0.3315, 0.9992], ["Ga", 0.3336, 0.6643, 0.009], ["Ga", 0.3296, 0.1539, 0.9995], ["Ga", 0.5066, 0.5028, 0.9991], ["Ga", 0.6691, 0.8294, 0.0016], ["Ga", 0.5111, 0.9981, 0.9998], ["Ga", 0.6564, 0.323, 0.9997], ["Ga", 0.8366, 0.658, 0.0008], ["Ga", 0.8387, 0.1674, 0.9969], ["N", 0.164, 0.6625, 0.0133], ["N", 0.3387, 0.9915, 0.0132], ["N", 0.1677, 0.1633, 0.0145], ["N", 0.3389, 0.4995, 0.0141], ["N", 0.5033, 0.8289, 0.0151], ["N", 0.492, 0.3294, 0.0132], ["N", 0.6721, 0.664, 0.0146], ["N", 0.8343, 0.9994, 0.0138], ["N", 0.6735, 0.1657, 0.0135], ["N", 0.8303, 0.4895, 0.0136], ["N", 0.0069, 0.8301, 0.0122], ["N", 0.0057, 0.331, 0.0128], ["Ga", 0.1638, 0.6662, 0.056], ["Ga", 0.3341, 0.9987, 0.0549], ["Ga", 0.1688, 0.1682, 0.0563], ["Ga", 0.3344, 0.4978, 0.0564], ["Ga", 0.502, 0.8351, 0.0569], ["Ga", 0.4992, 0.333, 0.0551], ["Ga", 0.6669, 0.6657, 0.0558], ["Ga", 0.8323, 0.0011, 0.0561], ["Ga", 0.6682, 0.1673, 0.0551], ["Ga", 0.8323, 0.4975, 0.0553], ["Ga", 0.0011, 0.8313, 0.0558], ["Ga", 0.0003, 0.3327, 0.0546], ["N", 0.0, 0.5, 0.0691], ["N", 0.1667, 0.8333, 0.0691], ["N", 0.0, 0.0, 0.0691], ["N", 0.1667, 0.3333, 0.0691], ["N", 0.3333, 0.6667, 0.0691], ["N", 0.3333, 0.1667, 0.0691], ["N", 0.5, 0.5, 0.0691], ["N", 0.6667, 0.8333, 0.0691], ["N", 0.5, 0.0, 0.0691], ["N", 0.6667, 0.3333, 0.0691], ["N", 0.8333, 0.6667, 0.0691], ["N", 0.8333, 0.1667, 0.0691], ["Ga", 0.0, 0.5, 0.1109], ["Ga", 0.1667, 0.8333, 0.1109], ["Ga", 0.0, 0.0, 0.1109], ["Ga", 0.1667, 0.3333, 0.1109], ["Ga", 0.3333, 0.6667, 0.1109], ["Ga", 0.3333, 0.1667, 0.1109], ["Ga", 0.5, 0.5, 0.1109], ["Ga", 0.6667, 0.8333, 0.1109], ["Ga", 0.5, 0.0, 0.1109], ["Ga", 0.6667, 0.3333, 0.1109], ["Ga", 0.8333, 0.6667, 0.1109], ["Ga", 0.8333, 0.1667, 0.1109], ["N", 0.1667, 0.6667, 0.1246], ["N", 0.3333, 1.0, 0.1246], ["N", 0.1667, 0.1667, 0.1246], ["N", 0.3333, 0.5, 0.1246], ["N", 0.5, 0.8333, 0.1246], ["N", 0.5, 0.3333, 0.1246], ["N", 0.6667, 0.6667, 0.1246], ["N", 0.8333, 1.0, 0.1246], ["N", 0.6667, 0.1667, 0.1246], ["N", 0.8333, 0.5, 0.1246], ["N", 0.0, 0.8333, 0.1246], ["N", 1.0, 0.3333, 0.1246], ["Ga", 0.1667, 0.6667, 0.1664], ["Ga", 0.3333, 1.0, 0.1664], ["Ga", 0.1667, 0.1667, 0.1664], ["Ga", 0.3333, 0.5, 0.1664], ["Ga", 0.5, 0.8333, 0.1664], ["Ga", 0.5, 0.3333, 0.1664], ["Ga", 0.6667, 0.6667, 0.1664], ["Ga", 0.8333, 1.0, 0.1664], ["Ga", 0.6667, 0.1667, 0.1664], ["Ga", 0.8333, 0.5, 0.1664], ["Ga", 0.0, 0.8333, 0.1664], ["Ga", 1.0, 0.3333, 0.1664], ["N", 0.0, 0.5, 0.18], ["N", 0.1667, 0.8333, 0.18], ["N", 0.0, 0.0, 0.18], ["N", 0.1667, 0.3333, 0.18], ["N", 0.3333, 0.6667, 0.18], ["N", 0.3333, 0.1667, 0.18], ["N", 0.5, 0.5, 0.18], ["N", 0.6667, 0.8333, 0.18], ["N", 0.5, 0.0, 0.18], ["N", 0.6667, 0.3333, 0.18], ["N", 0.8333, 0.6667, 0.18], ["N", 0.8333, 0.1667, 0.18], ["Ga", 0.0, 0.5, 0.2218], ["Ga", 0.1667, 0.8333, 0.2218], ["Ga", 0.0, 0.0, 0.2218], ["Ga", 0.1667, 0.3333, 0.2218], ["Ga", 0.3333, 0.6667, 0.2218], ["Ga", 0.3333, 0.1667, 0.2218], ["Ga", 0.5, 0.5, 0.2218], ["Ga", 0.6667, 0.8333, 0.2218], ["Ga", 0.5, 0.0, 0.2218], ["Ga", 0.6667, 0.3333, 0.2218], ["Ga", 0.8333, 0.6667, 0.2218], ["Ga", 0.8333, 0.1667, 0.2218], ["N", 0.1667, 0.6667, 0.2355], ["N", 0.3333, 1.0, 0.2355], ["N", 0.1667, 0.1667, 0.2355], ["N", 0.3333, 0.5, 0.2355], ["N", 0.5, 0.8333, 0.2355], ["N", 0.5, 0.3333, 0.2355], ["N", 0.6667, 0.6667, 0.2355], ["N", 0.8333, 1.0, 0.2355], ["N", 0.6667, 0.1667, 0.2355], ["N", 0.8333, 0.5, 0.2355], ["N", 0.0, 0.8333, 0.2355], ["N", 1.0, 0.3333, 0.2355], ["H", 0.3333, 1.0, 0.2573], ["H", 0.1667, 0.1667, 0.2573], ["H", 0.3333, 0.5, 0.2573], ["H", 0.5, 0.8333, 0.2573], ["H", 0.6667, 0.6667, 0.2573], ["H", 0.6667, 0.1667, 0.2573], ["H", 0.8333, 0.5, 0.2573], ["H", 0.0, 0.8333, 0.2573], ["H", 1.0, 0.3333, 0.2573], ["Al", 0.4007, 0.6057, 0.7576], ["Nd", 0.7972, 0.0337, 0.6682], ["O", 0.4908, 0.6775, 0.7259], ["Nd", 0.0597, 0.5344, 0.87], ["O", 0.3683, 0.4147, 0.8086], ["Al", 0.5799, 0.1683, 0.6598], ["O", 0.7669, 0.7636, 0.9153], ["O", 0.8311, 0.6453, 0.9619], ["O", 0.2909, 0.1009, 0.9623], ["Nd", 0.0932, 0.9195, 0.6634], ["O", 0.8905, 0.3311, 0.8984], ["O", 0.9781, 0.0744, 0.9074], ["Nd", 0.5071, 0.8439, 0.8562], ["O", 0.9509, 0.8527, 0.8616], ["O", 0.0428, 0.7065, 0.6871], ["O", 0.8315, 0.6765, 0.6381], ["O", 0.6731, 0.5923, 0.6853], ["O", 0.6062, 0.9049, 0.8065], ["O", 0.2575, 0.4279, 0.7567], ["O", 0.4575, 0.9356, 0.741], ["O", 0.7231, 0.272, 0.8487], ["Nd", 0.3948, 0.3385, 0.6605], ["O", 0.4698, 0.1634, 0.6889], ["O", 0.6024, 0.2919, 0.962], ["Nd", 0.1143, 0.2997, 0.7168], ["O", 0.8652, 0.1692, 0.9584], ["Nd", 0.711, 0.6274, 0.8722], ["O", 0.6574, 0.9628, 0.7062], ["O", 0.3, 0.094, 0.8998], ["O", 0.5499, 0.0254, 0.6389], ["Al", 0.3461, 0.1459, 0.716], ["Nd", 0.07, 0.3071, 0.9239], ["Nd", 0.6377, 0.169, 0.7271], ["O", 0.6746, 0.4987, 0.7824], ["Nd", 0.1461, 0.5076, 0.7979], ["O", 0.1826, 0.7984, 0.9569], ["Nd", 0.4847, 0.2008, 0.8632], ["O", 0.9916, 0.4941, 0.9598], ["O", 0.7409, 0.2233, 0.6775], ["Al", 0.0219, 0.9734, 0.7284], ["O", 0.0597, 0.1108, 0.7531], ["Al", 0.4896, 0.8313, 0.7162], ["O", 0.8953, 0.2586, 0.738], ["Al", 0.5564, 0.5114, 0.8068], ["O", 0.4815, 0.8555, 0.907], ["O", 0.5231, 0.5419, 0.6348], ["Al", 0.0892, 0.6404, 0.9375], ["O", 0.6839, 0.8189, 0.963], ["Al", 0.6769, 0.6675, 0.652], ["O", 0.4229, 0.181, 0.7498], ["Nd", 0.3394, 0.4495, 0.8577], ["O", 0.9737, 0.0093, 0.6382], ["Nd", 0.4019, 0.9936, 0.9307], ["O", 0.1936, 0.8148, 0.6364], ["O", 0.986, 0.574, 0.827], ["O", 0.0012, 0.5333, 0.7651], ["O", 0.6718, 0.1716, 0.7786], ["Al", 0.7093, 0.6849, 0.9488], ["Nd", 0.7312, 0.9873, 0.9264], ["Nd", 0.3997, 0.3035, 0.9352], ["Nd", 0.7731, 0.3849, 0.8049], ["O", 0.9842, 0.4919, 0.6383], ["O", 0.1956, 0.889, 0.7797], ["Al", 0.6612, 0.7852, 0.8013], ["Nd", 0.8419, 0.0956, 0.7765], ["O", 0.3043, 0.2743, 0.7059], ["Nd", 0.0204, 0.84, 0.8095], ["O", 0.5566, 0.6446, 0.7775], ["O", 0.2226, 0.3456, 0.962], ["O", 0.8422, 0.8897, 0.7977], ["Nd", 0.1709, 0.765, 0.7343], ["O", 0.278, 0.6167, 0.8453], ["O", 0.5436, 0.9763, 0.9627], ["O", 0.9732, 0.0354, 0.6982], ["O", 0.6753, 0.8209, 0.6408], ["O", 0.2084, 0.3748, 0.642], ["O", 0.1844, 0.9853, 0.7155], ["O", 0.6119, 0.1577, 0.9027], ["Nd", 0.2658, 0.216, 0.7805], ["O", 0.7843, 0.4393, 0.7232], ["Nd", 0.8321, 0.4947, 0.6722], ["O", 0.3091, 0.4084, 0.9074], ["Nd", 0.4367, 0.9624, 0.7886], ["O", 0.1011, 0.331, 0.8667], ["O", 0.3184, 0.6921, 0.7733], ["Nd", 0.1939, 0.6343, 0.6639], ["O", 0.5376, 0.5405, 0.9589], ["O", 0.0706, 0.49, 0.7077], ["O", 0.6196, 0.3214, 0.6394], ["O", 0.9218, 0.8015, 0.7406], ["Al", 0.9364, 0.4356, 0.7339], ["Nd", 0.4155, 0.6373, 0.9256], ["O", 0.294, 0.1292, 0.6377], ["Nd", 0.704, 0.6144, 0.7361], ["O", 0.6209, 0.6685, 0.8297], ["Nd", 0.7689, 0.4057, 0.9294], ["O", 0.513, 0.6473, 0.882], ["O", 0.1897, 0.5846, 0.918], ["O", 0.5788, 0.4138, 0.8363], ["O", 0.9884, 0.6498, 0.9087], ["O", 0.1419, 0.0823, 0.8206], ["O", 0.6033, 0.4214, 0.9011], ["Al", 0.7512, 0.1977, 0.8783], ["O", 0.4293, 0.9937, 0.8407], ["Nd", 0.9783, 0.105, 0.8497], ["Nd", 0.034, 0.9034, 0.9063], ["O", 0.7496, 0.0396, 0.8721], ["O", 0.3319, 0.7755, 0.6979], ["O", 0.9751, 0.2546, 0.8079]]}, "structure_after_r2scan": {"lattice_angstrom": [[9.567, 5.524, 0.0], [-9.567, 5.524, 0.0], [0.0, 0.0, 46.836]], "sites_fractional": [["Ga", 0.9885, 0.496, 0.6009], ["Ga", 0.1689, 0.833, 0.5997], ["Ga", 0.9951, 0.0048, 0.6013], ["Ga", 0.1683, 0.3369, 0.603], ["Ga", 0.3307, 0.6656, 0.5917], ["Ga", 0.3214, 0.1586, 0.6001], ["Ga", 0.5021, 0.5069, 0.5971], ["Ga", 0.6646, 0.8318, 0.6023], ["Ga", 0.4993, 0.0037, 0.6021], ["Ga", 0.6561, 0.336, 0.6014], ["Ga", 0.8345, 0.671, 0.6001], ["Ga", 0.8308, 0.1697, 0.5919], ["N", 0.1602, 0.6611, 0.5853], ["N", 0.3351, 0.9996, 0.5856], ["N", 0.1604, 0.1692, 0.5858], ["N", 0.3317, 0.5002, 0.5842], ["N", 0.4998, 0.8361, 0.5871], ["N", 0.4903, 0.3314, 0.5857], ["N", 0.6699, 0.6739, 0.5847], ["N", 0.8249, 0.9988, 0.5856], ["N", 0.6637, 0.1722, 0.5858], ["N", 0.8249, 0.4992, 0.586], ["N", 0.0021, 0.8379, 0.5864], ["N", 0.0011, 0.3356, 0.5862], ["Ga", 0.1639, 0.6661, 0.5432], ["Ga", 0.3337, 0.0003, 0.5443], ["Ga", 0.1658, 0.1672, 0.5446], ["Ga", 0.3329, 0.4978, 0.5429], ["Ga", 0.5027, 0.8361, 0.544], ["Ga", 0.4983, 0.3323, 0.5443], ["Ga", 0.668, 0.6681, 0.5438], ["Ga", 0.8328, 0.9979, 0.5436], ["Ga", 0.6643, 0.1679, 0.5436], ["Ga", 0.8313, 0.4998, 0.5445], ["Ga", 0.0001, 0.8341, 0.5447], ["Ga", 0.003, 0.3358, 0.5438], ["N", 0.0, 0.5, 0.5299], ["N", 0.1667, 0.8333, 0.5299], ["N", 0.0, 0.0, 0.5299], ["N", 0.1667, 0.3333, 0.5299], ["N", 0.3333, 0.6667, 0.5299], ["N", 0.3333, 0.1667, 0.5299], ["N", 0.5, 0.5, 0.5299], ["N", 0.6667, 0.8333, 0.5299], ["N", 0.5, 0.0, 0.5299], ["N", 0.6667, 0.3333, 0.5299], ["N", 0.8333, 0.6667, 0.5299], ["N", 0.8333, 0.1667, 0.5299], ["Ga", 0.0, 0.5, 0.4882], ["Ga", 0.1667, 0.8333, 0.4882], ["Ga", 0.0, 0.0, 0.4882], ["Ga", 0.1667, 0.3333, 0.4882], ["Ga", 0.3333, 0.6667, 0.4882], ["Ga", 0.3333, 0.1667, 0.4882], ["Ga", 0.5, 0.5, 0.4882], ["Ga", 0.6667, 0.8333, 0.4882], ["Ga", 0.5, 0.0, 0.4882], ["Ga", 0.6667, 0.3333, 0.4882], ["Ga", 0.8333, 0.6667, 0.4882], ["Ga", 0.8333, 0.1667, 0.4882], ["N", 0.1667, 0.6667, 0.4745], ["N", 0.3333, 1.0, 0.4745], ["N", 0.1667, 0.1667, 0.4745], ["N", 0.3333, 0.5, 0.4745], ["N", 0.5, 0.8333, 0.4745], ["N", 0.5, 0.3333, 0.4745], ["N", 0.6667, 0.6667, 0.4745], ["N", 0.8333, 1.0, 0.4745], ["N", 0.6667, 0.1667, 0.4745], ["N", 0.8333, 0.5, 0.4745], ["N", 0.0, 0.8333, 0.4745], ["N", 1.0, 0.3333, 0.4745], ["Ga", 0.1667, 0.6667, 0.4327], ["Ga", 0.3333, 1.0, 0.4327], ["Ga", 0.1667, 0.1667, 0.4327], ["Ga", 0.3333, 0.5, 0.4327], ["Ga", 0.5, 0.8333, 0.4327], ["Ga", 0.5, 0.3333, 0.4327], ["Ga", 0.6667, 0.6667, 0.4327], ["Ga", 0.8333, 1.0, 0.4327], ["Ga", 0.6667, 0.1667, 0.4327], ["Ga", 0.8333, 0.5, 0.4327], ["Ga", 0.0, 0.8333, 0.4327], ["Ga", 1.0, 0.3333, 0.4327], ["N", 0.0, 0.5, 0.419], ["N", 0.1667, 0.8333, 0.419], ["N", 0.0, 0.0, 0.419], ["N", 0.1667, 0.3333, 0.419], ["N", 0.3333, 0.6667, 0.419], ["N", 0.3333, 0.1667, 0.419], ["N", 0.5, 0.5, 0.419], ["N", 0.6667, 0.8333, 0.419], ["N", 0.5, 0.0, 0.419], ["N", 0.6667, 0.3333, 0.419], ["N", 0.8333, 0.6667, 0.419], ["N", 0.8333, 0.1667, 0.419], ["Ga", 0.0, 0.5, 0.3772], ["Ga", 0.1667, 0.8333, 0.3772], ["Ga", 0.0, 0.0, 0.3772], ["Ga", 0.1667, 0.3333, 0.3772], ["Ga", 0.3333, 0.6667, 0.3772], ["Ga", 0.3333, 0.1667, 0.3772], ["Ga", 0.5, 0.5, 0.3772], ["Ga", 0.6667, 0.8333, 0.3772], ["Ga", 0.5, 0.0, 0.3772], ["Ga", 0.6667, 0.3333, 0.3772], ["Ga", 0.8333, 0.6667, 0.3772], ["Ga", 0.8333, 0.1667, 0.3772], ["N", 0.1667, 0.6667, 0.3636], ["N", 0.3333, 1.0, 0.3636], ["N", 0.1667, 0.1667, 0.3636], ["N", 0.3333, 0.5, 0.3636], ["N", 0.5, 0.8333, 0.3636], ["N", 0.5, 0.3333, 0.3636], ["N", 0.6667, 0.6667, 0.3636], ["N", 0.8333, 1.0, 0.3636], ["N", 0.6667, 0.1667, 0.3636], ["N", 0.8333, 0.5, 0.3636], ["N", 0.0, 0.8333, 0.3636], ["N", 1.0, 0.3333, 0.3636], ["H", 0.3333, 1.0, 0.3418], ["H", 0.1667, 0.1667, 0.3418], ["H", 0.3333, 0.5, 0.3418], ["H", 0.5, 0.8333, 0.3418], ["H", 0.6667, 0.6667, 0.3418], ["H", 0.6667, 0.1667, 0.3418], ["H", 0.8333, 0.5, 0.3418], ["H", 0.0, 0.8333, 0.3418], ["H", 1.0, 0.3333, 0.3418], ["Ga", 0.9982, 0.4954, 0.9986], ["Ga", 0.1785, 0.8344, 0.9964], ["Ga", 0.0022, 0.9988, 0.0061], ["Ga", 0.1728, 0.3327, 0.9975], ["Ga", 0.3343, 0.6661, 0.0082], ["Ga", 0.3332, 0.1588, 0.9991], ["Ga", 0.506, 0.5053, 0.9986], ["Ga", 0.6679, 0.8284, 0.9992], ["Ga", 0.5145, 0.002, 0.9993], ["Ga", 0.6581, 0.3261, 0.9992], ["Ga", 0.8346, 0.6595, 0.9997], ["Ga", 0.8399, 0.1686, 0.9952], ["N", 0.1651, 0.6644, 0.0135], ["N", 0.3412, 0.9952, 0.0132], ["N", 0.1686, 0.1653, 0.0139], ["N", 0.3376, 0.5001, 0.0138], ["N", 0.5046, 0.8305, 0.0146], ["N", 0.4944, 0.3332, 0.0134], ["N", 0.6721, 0.6662, 0.0143], ["N", 0.8335, 0.9986, 0.0127], ["N", 0.677, 0.1698, 0.0134], ["N", 0.8318, 0.4932, 0.0135], ["N", 0.0071, 0.8312, 0.0116], ["N", 0.006, 0.333, 0.012], ["Ga", 0.1638, 0.6662, 0.0557], ["Ga", 0.3345, 0.9992, 0.0546], ["Ga", 0.1688, 0.1684, 0.0557], ["Ga", 0.3341, 0.4977, 0.0558], ["Ga", 0.5024, 0.8353, 0.0562], ["Ga", 0.4995, 0.3335, 0.0548], ["Ga", 0.6669, 0.6662, 0.0553], ["Ga", 0.8317, 0.0008, 0.0552], ["Ga", 0.669, 0.168, 0.0546], ["Ga", 0.8323, 0.4979, 0.0548], ["Ga", 0.0009, 0.8313, 0.0551], ["Ga", 0.0002, 0.3327, 0.0539], ["N", 0.0, 0.5, 0.0691], ["N", 0.1667, 0.8333, 0.0691], ["N", 0.0, 0.0, 0.0691], ["N", 0.1667, 0.3333, 0.0691], ["N", 0.3333, 0.6667, 0.0691], ["N", 0.3333, 0.1667, 0.0691], ["N", 0.5, 0.5, 0.0691], ["N", 0.6667, 0.8333, 0.0691], ["N", 0.5, 0.0, 0.0691], ["N", 0.6667, 0.3333, 0.0691], ["N", 0.8333, 0.6667, 0.0691], ["N", 0.8333, 0.1667, 0.0691], ["Ga", 0.0, 0.5, 0.1109], ["Ga", 0.1667, 0.8333, 0.1109], ["Ga", 0.0, 0.0, 0.1109], ["Ga", 0.1667, 0.3333, 0.1109], ["Ga", 0.3333, 0.6667, 0.1109], ["Ga", 0.3333, 0.1667, 0.1109], ["Ga", 0.5, 0.5, 0.1109], ["Ga", 0.6667, 0.8333, 0.1109], ["Ga", 0.5, 0.0, 0.1109], ["Ga", 0.6667, 0.3333, 0.1109], ["Ga", 0.8333, 0.6667, 0.1109], ["Ga", 0.8333, 0.1667, 0.1109], ["N", 0.1667, 0.6667, 0.1246], ["N", 0.3333, 1.0, 0.1246], ["N", 0.1667, 0.1667, 0.1246], ["N", 0.3333, 0.5, 0.1246], ["N", 0.5, 0.8333, 0.1246], ["N", 0.5, 0.3333, 0.1246], ["N", 0.6667, 0.6667, 0.1246], ["N", 0.8333, 1.0, 0.1246], ["N", 0.6667, 0.1667, 0.1246], ["N", 0.8333, 0.5, 0.1246], ["N", 0.0, 0.8333, 0.1246], ["N", 1.0, 0.3333, 0.1246], ["Ga", 0.1667, 0.6667, 0.1664], ["Ga", 0.3333, 1.0, 0.1664], ["Ga", 0.1667, 0.1667, 0.1664], ["Ga", 0.3333, 0.5, 0.1664], ["Ga", 0.5, 0.8333, 0.1664], ["Ga", 0.5, 0.3333, 0.1664], ["Ga", 0.6667, 0.6667, 0.1664], ["Ga", 0.8333, 1.0, 0.1664], ["Ga", 0.6667, 0.1667, 0.1664], ["Ga", 0.8333, 0.5, 0.1664], ["Ga", 0.0, 0.8333, 0.1664], ["Ga", 1.0, 0.3333, 0.1664], ["N", 0.0, 0.5, 0.18], ["N", 0.1667, 0.8333, 0.18], ["N", 0.0, 0.0, 0.18], ["N", 0.1667, 0.3333, 0.18], ["N", 0.3333, 0.6667, 0.18], ["N", 0.3333, 0.1667, 0.18], ["N", 0.5, 0.5, 0.18], ["N", 0.6667, 0.8333, 0.18], ["N", 0.5, 0.0, 0.18], ["N", 0.6667, 0.3333, 0.18], ["N", 0.8333, 0.6667, 0.18], ["N", 0.8333, 0.1667, 0.18], ["Ga", 0.0, 0.5, 0.2218], ["Ga", 0.1667, 0.8333, 0.2218], ["Ga", 0.0, 0.0, 0.2218], ["Ga", 0.1667, 0.3333, 0.2218], ["Ga", 0.3333, 0.6667, 0.2218], ["Ga", 0.3333, 0.1667, 0.2218], ["Ga", 0.5, 0.5, 0.2218], ["Ga", 0.6667, 0.8333, 0.2218], ["Ga", 0.5, 0.0, 0.2218], ["Ga", 0.6667, 0.3333, 0.2218], ["Ga", 0.8333, 0.6667, 0.2218], ["Ga", 0.8333, 0.1667, 0.2218], ["N", 0.1667, 0.6667, 0.2355], ["N", 0.3333, 1.0, 0.2355], ["N", 0.1667, 0.1667, 0.2355], ["N", 0.3333, 0.5, 0.2355], ["N", 0.5, 0.8333, 0.2355], ["N", 0.5, 0.3333, 0.2355], ["N", 0.6667, 0.6667, 0.2355], ["N", 0.8333, 1.0, 0.2355], ["N", 0.6667, 0.1667, 0.2355], ["N", 0.8333, 0.5, 0.2355], ["N", 0.0, 0.8333, 0.2355], ["N", 1.0, 0.3333, 0.2355], ["H", 0.3333, 1.0, 0.2573], ["H", 0.1667, 0.1667, 0.2573], ["H", 0.3333, 0.5, 0.2573], ["H", 0.5, 0.8333, 0.2573], ["H", 0.6667, 0.6667, 0.2573], ["H", 0.6667, 0.1667, 0.2573], ["H", 0.8333, 0.5, 0.2573], ["H", 0.0, 0.8333, 0.2573], ["H", 1.0, 0.3333, 0.2573], ["Al", 0.3843, 0.6035, 0.7598], ["Nd", 0.7662, 0.031, 0.6715], ["O", 0.4849, 0.6881, 0.7298], ["Nd", 0.0594, 0.5529, 0.87], ["O", 0.3691, 0.3906, 0.8136], ["Al", 0.5627, 0.1702, 0.6613], ["O", 0.7865, 0.7931, 0.9152], ["O", 0.8215, 0.6398, 0.961], ["O", 0.304, 0.1165, 0.9618], ["Nd", 0.0839, 0.9201, 0.664], ["O", 0.8844, 0.3451, 0.8979], ["O", 0.9832, 0.0941, 0.9028], ["Nd", 0.4989, 0.8603, 0.858], ["O", 0.9376, 0.8391, 0.8589], ["O", 0.022, 0.7047, 0.688], ["O", 0.8214, 0.6732, 0.6391], ["O", 0.6598, 0.5895, 0.6868], ["O", 0.5837, 0.9, 0.8093], ["O", 0.2367, 0.4266, 0.7598], ["O", 0.4217, 0.9404, 0.7413], ["O", 0.6919, 0.2526, 0.849], ["Nd", 0.3794, 0.3395, 0.6606], ["O", 0.4512, 0.1703, 0.6897], ["O", 0.6082, 0.301, 0.9617], ["Nd", 0.0861, 0.2948, 0.719], ["O", 0.8768, 0.1692, 0.9571], ["Nd", 0.7106, 0.6475, 0.8723], ["O", 0.6262, 0.9666, 0.7087], ["O", 0.2965, 0.1008, 0.8999], ["O", 0.5431, 0.0303, 0.6399], ["Al", 0.3243, 0.1569, 0.7157], ["Nd", 0.0733, 0.3188, 0.9215], ["Nd", 0.61, 0.1706, 0.7293], ["O", 0.6749, 0.5022, 0.7848], ["Nd", 0.1201, 0.5191, 0.7968], ["O", 0.1998, 0.8072, 0.9576], ["Nd", 0.4645, 0.1977, 0.8617], ["O", 0.9939, 0.507, 0.9594], ["O", 0.7202, 0.2217, 0.6799], ["Al", 0.9982, 0.9784, 0.7285], ["O", 0.036, 0.1128, 0.7541], ["Al", 0.4626, 0.8305, 0.7197], ["O", 0.8692, 0.2621, 0.7416], ["Al", 0.5547, 0.5074, 0.8095], ["O", 0.4812, 0.8701, 0.9089], ["O", 0.5181, 0.5399, 0.6353], ["Al", 0.099, 0.6537, 0.9371], ["O", 0.6724, 0.8066, 0.9606], ["Al", 0.668, 0.6662, 0.6535], ["O", 0.3994, 0.1964, 0.7494], ["Nd", 0.3391, 0.4812, 0.8567], ["O", 0.965, 0.0055, 0.639], ["Nd", 0.4132, 0.0135, 0.9318], ["O", 0.1811, 0.8141, 0.6377], ["O", 0.9706, 0.5581, 0.8264], ["O", 0.0071, 0.5565, 0.76], ["O", 0.6392, 0.1602, 0.7799], ["Al", 0.7016, 0.6734, 0.9441], ["Nd", 0.7382, 0.9849, 0.9257], ["Nd", 0.4048, 0.3193, 0.9344], ["Nd", 0.7564, 0.3739, 0.8081], ["O", 0.9634, 0.4832, 0.6388], ["O", 0.1812, 0.9046, 0.7813], ["Al", 0.6336, 0.7778, 0.8016], ["Nd", 0.8172, 0.0983, 0.7783], ["O", 0.2785, 0.281, 0.7042], ["Nd", 0.9936, 0.8595, 0.8083], ["O", 0.5325, 0.626, 0.7798], ["O", 0.2207, 0.3482, 0.9603], ["O", 0.8086, 0.8827, 0.7926], ["Nd", 0.1528, 0.7836, 0.7359], ["O", 0.2739, 0.642, 0.8458], ["O", 0.5576, 0.9916, 0.9628], ["O", 0.9452, 0.0471, 0.7], ["O", 0.6662, 0.8213, 0.6422], ["O", 0.208, 0.3789, 0.6404], ["O", 0.1617, 0.9944, 0.714], ["O", 0.5965, 0.1912, 0.9034], ["Nd", 0.2449, 0.2194, 0.7806], ["O", 0.7611, 0.4403, 0.7241], ["Nd", 0.8123, 0.4896, 0.6737], ["O", 0.3126, 0.4147, 0.9052], ["Nd", 0.4141, 0.9507, 0.79], ["O", 0.1006, 0.3607, 0.8662], ["O", 0.3132, 0.6999, 0.7759], ["Nd", 0.1617, 0.6292, 0.667], ["O", 0.5242, 0.5425, 0.9591], ["O", 0.0231, 0.4593, 0.7027], ["O", 0.6107, 0.3236, 0.6401], ["O", 0.9097, 0.804, 0.7396], ["Al", 0.9149, 0.4367, 0.7329], ["Nd", 0.4152, 0.6453, 0.9251], ["O", 0.2883, 0.1297, 0.6383], ["Nd", 0.6921, 0.6137, 0.7383], ["O", 0.6057, 0.6678, 0.8307], ["Nd", 0.7791, 0.4277, 0.931], ["O", 0.5153, 0.6703, 0.8823], ["O", 0.1902, 0.5862, 0.9179], ["O", 0.5951, 0.4318, 0.8411], ["O", 0.0047, 0.674, 0.9086], ["O", 0.098, 0.0908, 0.8198], ["O", 0.6358, 0.4997, 0.9125], ["Al", 0.7342, 0.2091, 0.8809], ["O", 0.4057, 0.9946, 0.8414], ["Nd", 0.965, 0.1427, 0.8501], ["Nd", 0.0388, 0.9194, 0.901], ["O", 0.735, 0.051, 0.8756], ["O", 0.3006, 0.7521, 0.7026], ["O", 0.9398, 0.2677, 0.8093]]}, "definitions": "The barrier for holes is the channel's valence edge less the insulator's, and that for electrons is the insulator's conduction edge less the channel's. By our own rule, the glass's valence edge passes over one filled level for every 20 anions, which in oxides usually puts it 0.2 to 0.7 eV under the highest, and with nitrogen can put it further. Its conduction edge passes over up to as many empty levels that are spread over fewer than ten atoms.", "run_times": ["r²SCAN and HSE06 on the channel's crystal in our DFT code (4 atoms): 11 s on 16 vCPUs (Intel Xeon).", "melt, quench and vibrations of the glass with PET-MAD, 6 runs (100 atoms): 1,075 to 3,062 s each on 4 vCPUs (AMD EPYC, Intel Xeon).", "r²SCAN relaxation of the glass in our DFT code, 6 runs (100 atoms): 158 to 390 s each on 16 vCPUs (AMD EPYC, Intel Xeon).", "levels of the glass in our DFT code, once with HSE06 and twice with dielectric-dependent PBE0, 6 runs (100 atoms): 225 to 413 s each on 16 vCPUs (AMD EPYC, Intel Xeon).", "melt and quench of the insulator on the channel with PET-MAD, 10 runs (277 atoms): 815 to 1,832 s each on 16 vCPUs (AMD EPYC, Intel Xeon).", "r²SCAN relaxation of the stack in our DFT code, 10 runs (367 atoms): 494 to 1,113 s each on 16 vCPUs (Intel Xeon)."]}